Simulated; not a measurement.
{"formula": "La8P3Te4S", "space_group": "R-3m", "property": "electric field gradients and quadrupole couplings", "method": {"name": "r²SCAN+rVV10", "program": "dft", "known_error": "In our tests on 74 crystals, 83 quadrupole couplings of various elements lay typically 10% from the measured ones, and within 25% four times in five, though small ones can be far off."}, "notes": ["The gradients are for atoms at rest. Vzz is the tensor's principal value of largest size. A coupling is the size of eQVzz/h, for the isotope's tabulated quadrupole moment Q (Stone, IAEA, INDC(NDS)-0833, 2021). A site's number counts its element's sites in the structure's order.", "Spin–orbit coupling is left out, which can move the gradients at and beside Te. In our tests it moved some heavy elements' by next to nothing, and Bi's in Bi₂Se₃ by over half."], "caution": "Some of these results are doubtful; see the notes after them.", "structure": {"cell": {"a": 8.678, "c": 22.234}, "sites": [["La", "6c", 0, 0, 0.2387], ["La", "18h", 0.1653, 0.8347, 0.0948], ["P", "9d", 0.5, 0, 0.5], ["Te", "3a", 0, 0, 0], ["Te", "9e", 0.5, 0, 0], ["S", "3b", 0, 0, 0.5]], "relaxed_in": "r²SCAN+rVV10", "starting_structure": "a calculated one from the Alexandria database"}, "values": {"sites": {"La1": {"Vzz_1e21_V_per_m2": 0.29, "asymmetry": 0.0, "Vzz_axis": "along c", "isotope": "139La", "quadrupole_coupling_size_MHz": 1.44, "highest_NQR_line_MHz": 0.309}, "La2": {"Vzz_1e21_V_per_m2": 4.01, "asymmetry": 0.15, "Vzz_axis": "along its bonds to S and Te", "isotope": "139La", "quadrupole_coupling_size_MHz": 20.0, "highest_NQR_line_MHz": 4.27}, "P": {"Vzz_1e21_V_per_m2": -0.34, "asymmetry": 0.94}, "Te1": {"Vzz_1e21_V_per_m2": 1.77, "asymmetry": 0.0}, "Te2": {"Vzz_1e21_V_per_m2": 2.56, "asymmetry": 0.22}, "S": {"Vzz_1e21_V_per_m2": 0.2, "asymmetry": 0.0, "isotope": "33S", "quadrupole_coupling_size_MHz": 0.339, "highest_NQR_line_MHz": 0.169}}}, "ground_state": {"method": "r²SCAN+rVV10", "program": "dft", "energy_above_hull_meV_per_atom": 0, "magnetic_order": "none"}, "notes_on_the_results": {"notes": ["At P, Te1, Te2 and S, a coarser mesh of k-points may change the gradient by up to a quarter, or by 0.04 × 10²¹ V/m² where it is small.", "Where the asymmetry is near 1, Vzz's sign and axis say little."]}, "run_times": {"this_property": ["r²SCAN+rVV10 single point with electric field gradients, 2 runs (16 atoms): 21 s (6×6×6 k-mesh) and 22 s (432 k-points) on 16 vCPUs."]}}